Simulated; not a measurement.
{"material": "amorphous Ge₂₅Sb₂₀Te₅₅", "nominal_atomic_percent": {"Ge": 25.0, "Sb": 20.0, "Te": 55.0}, "how_its_cells_were_made": "A learned potential (a NEP) cooled 6 melts of about 100 atoms (starting temperature 1200 K) at 0.7 to 6.3 K/ps, under 0.3 GPa, and another, PET-MAD, annealed them. VASP, in r²SCAN+rVV10 without spin, then relaxed each glass's atoms and volume at 0 K. The melts were cooled under a load, which was chosen to bring six trial glasses near their measured densities. So fast a quench leaves more disorder than a real glass has, and the composition may really crystallise or unmix.", "cell": "Number 1 of 6. One cell's values scatter about the glass's.", "atoms_in_the_cell": {"Ge": 25, "Sb": 20, "Te": 55}, "structure": {"method": "A learned potential's quench, last relaxed in r²SCAN+rVV10 by our DFT code.", "cubic_cell_side_angstrom": 15.015, "positions_angstrom": {"Ge": [[13.22, 10.64, 1.07], [9.33, 0.64, 8.81], [11.45, 14.31, 9.38], [7.71, 8.94, 4.32], [14.89, 14.39, 14.47], [7.64, 12.84, 10.4], [14.02, 12.31, 8.15], [3.56, 1.53, 6.47], [11.61, 3.48, 7.84], [12.14, 3.23, 11.5], [7.87, 4.77, 14.88], [6.32, 14.77, 4.3], [0.95, 12.62, 6.45], [0.39, 12.25, 3.99], [10.11, 9.94, 11.25], [1.12, 8.64, 7.91], [10.04, 11.2, 13.41], [1.71, 2.6, 12.01], [4.87, 12.03, 7.82], [2.55, 14.42, 5.61], [0.02, 1.48, 3.68], [14.66, 11.01, 14.0], [2.58, 9.23, 0.37], [0.38, 5.18, 6.77], [1.51, 2.99, 6.18]], "Sb": [[11.65, 3.95, 2.52], [9.3, 2.51, 6.88], [7.95, 14.31, 12.66], [3.7, 12.58, 11.64], [11.88, 8.12, 4.43], [6.41, 6.79, 7.7], [9.75, 8.9, 7.73], [8.38, 1.2, 0.73], [4.82, 6.31, 14.74], [3.17, 5.07, 9.08], [7.93, 6.26, 3.99], [6.25, 3.23, 11.6], [13.73, 12.01, 11.49], [13.92, 2.71, 14.63], [2.24, 8.03, 11.66], [8.23, 12.34, 1.85], [12.3, 7.63, 8.65], [3.66, 8.65, 4.22], [10.39, 0.7, 4.77], [4.2, 1.19, 9.08]], "Te": [[7.62, 5.55, 12.41], [1.44, 1.55, 0.03], [12.02, 13.56, 6.83], [10.4, 6.73, 2.46], [2.71, 10.59, 6.66], [2.17, 10.76, 2.74], [0.31, 5.92, 9.27], [3.98, 7.88, 9.16], [8.92, 1.76, 11.21], [7.01, 14.41, 8.42], [6.67, 9.56, 6.63], [2.91, 13.59, 9.02], [8.61, 2.4, 3.29], [12.45, 8.77, 11.22], [9.33, 6.27, 6.57], [1.36, 10.46, 10.53], [11.34, 13.35, 12.8], [4.66, 12.89, 5.08], [10.31, 3.61, 14.93], [12.92, 1.18, 2.26], [12.96, 1.79, 9.32], [14.61, 1.14, 6.21], [5.92, 9.85, 2.62], [1.69, 14.52, 3.06], [7.52, 11.52, 14.09], [8.52, 13.61, 5.08], [12.98, 12.42, 3.02], [3.49, 4.78, 11.88], [5.04, 5.82, 5.5], [0.96, 7.27, 5.33], [8.43, 8.25, 10.19], [13.84, 5.07, 1.11], [9.84, 11.77, 9.35], [10.35, 14.09, 1.34], [10.0, 10.3, 4.29], [0.33, 8.43, 14.08], [1.76, 12.39, 14.68], [1.61, 2.33, 9.28], [5.84, 10.97, 10.63], [5.61, 2.19, 4.97], [6.15, 3.8, 8.82], [4.55, 8.78, 13.24], [10.92, 5.08, 9.81], [13.94, 8.54, 2.52], [7.28, 7.14, 0.96], [5.16, 14.9, 12.59], [13.7, 9.88, 7.04], [12.89, 4.91, 5.96], [5.95, 3.13, 0.43], [10.91, 9.69, 0.3], [1.47, 3.61, 3.59], [0.01, 14.51, 11.73], [6.15, 14.35, 1.66], [14.6, 4.31, 12.27], [2.94, 6.88, 1.83]]}}, "density": {"method": "The volume that VASP's r²SCAN+rVV10 gave after the learned potential's quench.", "known_error": "It was about 4% under the measured density in 32 chalcogenide glasses and films.", "g_per_cm3": 5.53}, "thermal_conductivity": {"method": "Calculated by the harmonic theory of Allen and Feldman, in r²SCAN+rVV10 without spin, by our plane-wave PAW DFT code. That relaxed the cell's atoms again at its volume, to 0.003 eV/Å, and found its force constants by perturbation theory, at 300 eV and Γ. They were interpolated to 4×4×4 wavevectors, with the long-ranged forces of the Born charges. A mode's diffusivity sums its couplings to the others by the heat flux, and we gave that sum's delta function a Gaussian's standard deviation of 0.29 meV, which is four spacings of the lower half of the modes. The modes have Bose–Einstein statistics, and the structure is frozen at every temperature. Anharmonicity, the long free paths of sound waves, any electrons' heat and a film's interfaces are left out.", "known_error": "It usually reads low, and it failed its check on changes. For about 35 chalcogenide glasses and films at room temperature, it gave a median of about 0.75 of the measured value, and 0.6 to 1.15 for eight in ten. Most bulk selenides read about 0.7, as did Ge₂Sb₂Te₅, the best-measured film, while one laboratory's films and two Te-rich glasses mostly read high. It followed the changes among bulk Ge–Ga–Se glasses, but among like tellurides it did worse than assuming none. Other temperatures are unchecked, and many such glasses soften or crystallise below 600 K.", "at_300_k_w_per_m_k": 0.162, "along_x_y_and_z_at_300_k_w_per_m_k": [0.165, 0.159, 0.162], "by_temperature_w_per_m_k": {"100 K": 0.152, "150 K": 0.158, "200 K": 0.16, "250 K": 0.162, "300 K": 0.162, "400 K": 0.163, "500 K": 0.163, "600 K": 0.163}}, "dielectric_response": {"method": "Perturbation theory in r²SCAN+rVV10 by our DFT code, on one shifted k-point, with the ions' part from the harmonic modes at Γ. One soft mode can dominate that part in a cell.", "known_error": "These weren't checked against measurements, and defect levels in a quenched cell's gap can inflate them. In 99 chalcogenide cells the electronic constant was a median 6% above that of a method in VASP, and the static one 9%. In this cell, the program warned that the k-points may be too few for this response.", "electronic_dielectric_constant": 21.4, "static_dielectric_constant": 47.7, "mean_born_charges_e": {"Ge": 1.99, "Sb": 3.61, "Te": -2.22}}, "notes_on_the_results": {"remarks": ["4 of the 6 melts showed Bragg peaks at first, and ended amorphous only when cooled again, faster."]}, "run_times": ["r²SCAN+rVV10 relaxation, perturbation theory with a field and Allen–Feldman sums in our DFT code (100 atoms): 2,930 s on 16 vCPUs (AMD EPYC)."]}